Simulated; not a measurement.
{"formula": "Bi3CoO6", "space_group": "Cmc2_1", "property": "magnetic ordering temperature, exchange couplings and magnons", "method": {"name": "r²SCAN+U (U = 2.3 eV on Co) fit to collinear orders' energies, with a classical Monte Carlo", "program": "The DFT code and UppASD 6.0.2", "known_error": "On oxides and fluorides with a U it was mostly too low, and came within a quarter of the measured ordering temperature for 7 of 9 in our first test but only 1 of 11 in a second, where it gave 0.1 to 2 times the measured one, and it was far too high for a ferromagnetic iodide."}, "notes": ["The couplings are from the energies of collinear orders, with the relaxed crystal held. 15 runs were made, in cells of up to 40 atoms. The k-meshes have 16 to 32 points.", "The magnons are from linear spin-wave theory without anisotropy.", "The Curie–Weiss temperature is much rougher than an ordering temperature, and can have the wrong sign where couplings compete.", "A coupling's neighbours are the number of such pairs that an atom of its first site has, on average.", "With the same couplings, quantum spins S would have mean-field and Curie–Weiss temperatures (S + 1)/S times as large as these classical ones.", "With a U the couplings and magnons may still be too strong. Classical spins order too low, which can hide that in the temperature.", "The values leave out spin–orbit coupling.", "The remaining notes are on the crystal's structure and ground state.", "In our tests on oxides, the gap in r²SCAN with a U missed measured ones by 0.5 eV on average, and was about as often too wide as too narrow.", "r²SCAN+U can choose the wrong magnetic order, or give one to a crystal that really has none."], "structure": {"cell": {"a": 9.57, "b": 11.808, "c": 5.444}, "sites": [["Bi", "4a", 0, 0.1018, 0], ["Bi", "8b", 0.1961, 0.3799, -0.0078], ["Co", "4a", 0, 0.3104, 0.5412], ["O", "4a", 0, 0.2722, 0.2207], ["O", "4a", 0, 0.4377, 0.7292], ["O", "8b", 0.1499, 0.0352, 0.2621], ["O", "8b", 0.1648, 0.248, 0.7051]], "relaxed_in": "r²SCAN+U (U = 2.3 eV on Co)", "starting_structure": "a calculated one from the Alexandria database"}, "values": {"neel_temperature_K": 26, "mean_field_temperature_K": 37, "curie_weiss_temperature_K": -9.2, "model_keeps_the_order": true, "magnon_bandwidth_meV": 5.6, "fastest_magnon_speed_km_per_s": 2.2, "slowest_magnon_speed_km_per_s": 1.3, "mean_spins_with_what_they_induce_μB": {"Co": 4.0}, "chief_couplings": [{"pair": "Co–Co", "distance_Å": 5.24, "neighbours": 2, "spins": "parallel", "J_meV": 1.1}, {"pair": "Co–Co", "distance_Å": 5.44, "neighbours": 2, "spins": "parallel", "J_meV": 0.65}, {"pair": "Co–Co", "distance_Å": 5.69, "neighbours": 4, "spins": "opposed", "J_meV": -1.54}, {"pair": "Co–Co", "distance_Å": 7.6, "neighbours": 4, "spins": "opposed", "J_meV": 0.07}, {"pair": "Co–Co", "distance_Å": 7.82, "neighbours": 2, "spins": "parallel", "J_meV": 0.03}, {"pair": "Co–Co", "distance_Å": 9.35, "neighbours": 4, "spins": "opposed", "J_meV": -0.01}]}, "ground_state": {"method": "r²SCAN+U", "program": "dft", "energy_above_hull_meV_per_atom": 89, "magnetic_order": "antiferromagnetic"}, "notes_on_the_results": {"notes": ["They are fitted to E = −Σ J e·e over pairs of unit vectors, so a positive J favours parallel spins. There are 6 couplings, out to 9.3 Å, which take in those of longer bonds. The fit has no separate term for 2 bonds within that reach, the shortest at 9.31 Å, so their couplings are either missing or taken in by others. The fit misses the energies by 0.01 meV per spin, where those energies span 8.4 meV per spin.", "All of one atom's couplings add up to: Co +9.50 meV. In such a sum each counts as positive where it favours this order. In the model, parallel spins lie 5.9 meV per spin above this order, with the structure held.", "In the model this order is stable against every small turn, so no spiral, canting or other order lies lower."]}, "run_times": {"this_property": ["r²SCAN+U single point, 13 runs (40 atoms, spin-polarised): from 13 s (16 k-points) to 27 s (18 k-points) on 16 vCPUs (AMD EPYC), summing to 4.5 min.", "r²SCAN+U single point, 2 runs (20 atoms, 32 k-points, spin-polarised): 29 s each on 4 vCPUs (AMD EPYC).", "UppASD, classical Heisenberg Monte Carlo temperature scan with the model's ground state and spin waves (4 spins and 36 couplings per cell, supercells of some thousands of spins): 15 s on 16 vCPUs (Intel Xeon).", "Together these used 80 vCPU-minutes."]}}